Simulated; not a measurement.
{"formula": "HgCdSe2", "space_group": "P-4m2", "property": "band gap under pressure", "method": {"name": "r²SCAN+rVV10, from cells of slightly less and more volume with the shape and atoms relaxed, at 0 K", "program": "dft", "known_error": "In our tests of r²SCAN on nine mostly stiff crystals without moments, the gap's dE/d ln V was on average 1.0 eV from the measured one and its dE/dP 7 meV per GPa, though a soft crystal's error per GPa can be many times that."}, "notes": ["The remaining notes are on the crystal's structure and ground state.", "With spin–orbit coupling a gap in r²SCAN+rVV10 is usually too narrow, so it needn't be nearer the real one than the gap without."], "caution": "Some of these results are doubtful; see the notes after them.", "values": {"gap_slope_with_pressure_meV_per_GPa": 31.8, "gap_slope_with_log_volume_eV": -1.71, "least_direct_gap_slope_with_log_volume_eV": -1.71, "hydrostatic_bulk_modulus_GPa": 53.7}, "structure": {"cell": {"a": 4.336, "c": 6.105}, "sites": [["Hg", "1a", 0, 0, 0], ["Cd", "1c", 0.5, 0.5, 0.5], ["Se", "2g", 0, 0.5, 0.2529]], "relaxed_in": "r²SCAN+rVV10", "starting_structure": "a calculated one from the Materials Project"}, "ground_state": {"method": "r²SCAN+rVV10", "program": "dft", "energy_above_hull_meV_per_atom": 17, "band_gap_eV": 0.14, "band_gap_with_spin_orbit_eV": 0.0, "magnetic_order": "none"}, "notes_on_the_results": {"notes": ["With 1% less and more volume (steps of 0.01 in ln V), and the shape and atoms relaxed, the pressure changes by +0.55 and −0.52 GPa, which is a bulk modulus of 53.7 GPa. Each 1% of volume changes a by 0.33% and c by 0.35%.", "The r²SCAN+rVV10 gap changes by +17 meV when squeezed and by −17 meV when stretched, so dE/d ln V is −1.71 eV and dE/dP is 31.8 meV per GPa.", "The gap stays direct, so the least direct gap has nearly the same slope.", "Spin–orbit coupling closes the gap in r²SCAN+rVV10, so these values, which leave it out, may be far off.", "The remaining notes are on the crystal's structure and ground state.", "In r²SCAN+rVV10, a gap as narrow as this crystal's is often half the real one, or less."]}, "run_times": {"this_property": ["r²SCAN+rVV10 relaxation in a fixed cell, 5 runs (4 atoms, 360 k-points): from 9 s (1 step) to 10 s (2 steps) on 4 vCPUs (AMD EPYC), summing to 48 s.", "r²SCAN+rVV10 single point with band energies, 2 runs (4 atoms, 245 k-points): 8 s (bands at 123 k-points) and 9 s (bands at 100 k-points) on 4 vCPUs (AMD EPYC).", "Together these used 4.3 vCPU-minutes."]}}